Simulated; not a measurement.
{"formula": "BaCa2Zn", "space_group": "P4/mmm", "property": "electric field gradients and quadrupole couplings", "method": {"name": "r²SCAN", "program": "dft", "known_error": "These runs use the DFT code's usual PAW data, as the ground state did."}, "notes": ["The gradients are for atoms at rest. Vzz is the tensor's principal value of largest size. A coupling is the size of eQVzz/h, for the isotope's tabulated quadrupole moment Q (Stone, IAEA, INDC(NDS)-0833, 2021).", "The gradients are those of the magnetic state, whose order, uneven filling of the orbitals or slight distortion can give a site a gradient or an asymmetry that the structure's symmetry forbids. Where it makes a site's atoms differ, the largest is given. An NQR line leaves out the hyperfine field of that order, which would split it."], "caution": "Some of these results are doubtful; see the notes after them.", "structure": {"cell": {"a": 3.798, "c": 10.403}, "sites": [["Ba", "1a", 0, 0, 0], ["Ca", "2h", 0.5, 0.5, 0.3311], ["Zn", "1b", 0, 0, 0.5]], "relaxed_in": "r²SCAN", "starting_structure": "a calculated one from the Alexandria database"}, "values": {"sites": {"Ba": {"Vzz_1e21_V_per_m2": -13.7, "asymmetry": 0.0, "isotope": "137Ba", "quadrupole_coupling_size_MHz": 78.3, "highest_NQR_line_MHz": 39.1}, "Ca": {"Vzz_1e21_V_per_m2": -0.01}, "Zn": {"Vzz_1e21_V_per_m2": 0.6, "asymmetry": 0.0, "Vzz_axis": "along c", "isotope": "67Zn", "quadrupole_coupling_size_MHz": 1.77, "highest_NQR_line_MHz": 0.53}}}, "ground_state": {"method": "r²SCAN", "program": "dft", "energy_above_hull_meV_per_atom": null, "magnetic_order": "antiferromagnetic"}, "notes_on_the_results": {"notes": ["At Ba and Ca, a coarser mesh of k-points may change the gradient by up to a quarter, or by 0.04 × 10²¹ V/m² where it is small.", "At Ca the asymmetry comes out as 0.00, and 43Ca's coupling and highest NQR line as 0.011 and 0.002 MHz. Only Vzz is given as a value, and it shows only that the gradient is near zero, since in a metal so small a one may be mostly the k-mesh's noise.", "The remaining notes are on the crystal's structure and ground state.", "Only some starts reach its moments, and DFT often gives such a metal moments that the real one lacks, so this one's may not be real.", "We don't give the energy above the hull, which is in doubt."]}, "run_times": {"this_property": ["r²SCAN single point with electric field gradients (8 atoms, 1,350 k-points, spin-polarised): 4.0 min on 4 vCPUs (Intel Xeon).", "r²SCAN single point with electric field gradients on a coarser k-mesh as a check (8 atoms, 676 k-points, spin-polarised): 3.1 min on 4 vCPUs (Intel Xeon).", "Together these used 29 vCPU-minutes."]}}